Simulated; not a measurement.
{"formula": "Li(NH3)I", "space_group": "Cmc2_1", "property": "Seebeck coefficient against doping and temperature", "of": {"carriers": "electrons"}, "method": {"name": "Boltzmann equation at a constant relaxation time, on HSE06's bands with spin–orbit coupling, as our own script fitted them to its levels and r²SCAN's", "program": "The DFT code and BoltzTraP2 26.3.1", "known_error": "In our only tests with gaps over 1 eV in r²SCAN, on three oxides and TiCoSb, whose gaps reach 2.2 eV, it fell short of all 14 measured coefficients, typically by a third."}, "notes": ["BoltzTraP2 interpolated the bands from 185 k-points that symmetry leaves distinct, and misses further points near the edges by about 1 meV.", "Each mass is that of one parabolic band with as many electrons and the same conductivity or Seebeck coefficient.", "The values without an axis are for grains of all orientations side by side.", "While one sign of carrier conducts, the coefficient depends on how the relaxation time changes with energy, and not on its length. The second set of values has scattering in proportion to the density of states, which in doped crystals missed measurements by more, nearly always falling short, and sometimes had the wrong sign.", "The highest power factor is sought among the dopings of 10¹⁷ to 10²¹ per cm³ that give the coefficient the carriers' own sign, and leave the Fermi level within 0.5 eV of the gap.", "Doping only moves the Fermi level in the static crystal's bands, which is crude at 10²¹ per cm³. Phonon drag and polarons are left out, and whether the crystal can be so doped or so heated isn't calculated.", "The remaining notes are on the crystal's structure and ground state.", "The gap in r²SCAN+rVV10 is typically 20 to 30% too narrow, by our tests.", "With spin–orbit coupling a gap in r²SCAN+rVV10 is usually too narrow, so it needn't be nearer the real one than the gap without."], "caution": "Some of these results are doubtful; see the notes after them.", "values": {"net_doping_per_cm3": [1e+18, 1e+19, 1e+20, 1e+21], "seebeck_coefficient_microvolt_per_K": {"300 K": [-371, -183, -55, null], "600 K": [-461, -267, -102, null], "900 K": [-515, -319, -141, null]}, "seebeck_coefficient_with_scattering_by_density_of_states_microvolt_per_K": {"300 K": [-321, -141, -32, null], "600 K": [-411, -219, -66, null], "900 K": [-462, -267, -96, null]}, "seebeck_coefficient_by_axis_microvolt_per_K": {"a": {"300 K": [-370, -183, -54, null], "600 K": [-461, -266, -102, null], "900 K": [-515, -318, -141, null]}, "b": {"300 K": [-371, -184, -55, null], "600 K": [-462, -268, -103, null], "900 K": [-516, -320, -142, null]}, "c": {"300 K": [-370, -183, -54, null], "600 K": [-461, -267, -102, null], "900 K": [-515, -319, -141, null]}}, "conductivity_over_relaxation_time_1e18_per_ohm_m_s": {"300 K": [0.072, 0.71, 6.6, null], "600 K": [0.069, 0.68, 6.4, null], "900 K": [0.066, 0.66, 6.2, null]}, "conductivity_over_relaxation_time_by_axis_1e18_per_ohm_m_s": {"a": {"300 K": [0.068, 0.68, 6.2, null], "600 K": [0.065, 0.65, 6.1, null], "900 K": [0.063, 0.62, 5.9, null]}, "b": {"300 K": [0.078, 0.77, 7.2, null], "600 K": [0.075, 0.75, 7.0, null], "900 K": [0.072, 0.72, 6.8, null]}, "c": {"300 K": [0.069, 0.68, 6.3, null], "600 K": [0.066, 0.65, 6.2, null], "900 K": [0.063, 0.63, 6.0, null]}}, "fermi_level_above_the_conduction_band_bottom_eV": {"300 K": [-0.04, 0.03, 0.19, null], "600 K": [-0.15, -0.02, 0.18, null], "900 K": [-0.27, -0.09, 0.16, null]}, "conductivity_mass_in_electron_masses": {"300 K": [0.39, 0.4, 0.43, null], "600 K": [0.41, 0.41, 0.44, null], "900 K": [0.43, 0.43, 0.45, null]}, "seebeck_mass_in_electron_masses": {"300 K": [0.38, 0.39, 0.4, null], "600 K": [0.39, 0.39, 0.4, null], "900 K": [0.39, 0.4, 0.4, null]}, "highest_power_factor_over_relaxation_time_1e10_W_per_m_K2_s": {"300 K": 2.5, "600 K": 7.0, "900 K": 12}, "doping_at_that_power_factor_per_cm3": {"300 K": 2e+19, "600 K": 6e+19, "900 K": 1e+20}, "seebeck_coefficient_at_that_power_factor_microvolt_per_K": {"300 K": -130, "600 K": -135, "900 K": -139}, "gap_of_these_bands_eV": 4.95}, "structure": {"cell": {"a": 4.523, "b": 14.207, "c": 5.894}, "sites": [["Li", "4a", 0, 0.1739, 0], ["N", "4a", 0, 0.0726, 0.235], ["H", "4a", 0, 0.1023, 0.3921], ["H", "8b", 0.179, 0.0292, 0.2305], ["I", "4a", 0, 0.3468, 0.2243]], "relaxed_in": "r²SCAN+rVV10", "starting_structure": "a calculated one from the Materials Project"}, "ground_state": {"method": "r²SCAN+rVV10", "program": "dft", "energy_above_hull_meV_per_atom": 0, "magnetic_order": "none"}, "notes_on_the_results": {"notes": ["The bands are r²SCAN's, corrected by a fit to HSE06's own levels at 61 k-points. Near the edges the fit misses a point that is left out of it by about 1 meV, on average.", "The bands have a gap of 4.95 eV, against a gap of 4.49 eV in r²SCAN with spin–orbit coupling.", "Within 0.3 eV of their bottom, the conduction bands have minima at Γ (one valley).", "A null Seebeck coefficient at one doping is where the Fermi level would lie over 0.5 eV beyond the gap, which wasn't calculated.", "The remaining notes are on the crystal's structure and ground state.", "The crystal's relaxation began in space group P2_1 with 12 atoms in the primitive cell, and ended within 0.03 Å of the higher symmetry of space group Cmc2_1."]}, "run_times": {"this_property": ["r²SCAN single point, 2 runs (12 atoms): 11 s (54 k-points) and 39 s (200 k-points) on 4 vCPUs.", "r²SCAN single point with band energies (12 atoms, 54 k-points, bands at 120 k-points): 8 s on 16 vCPUs (AMD EPYC).", "r²SCAN single point with band energies (12 atoms, 54 k-points, bands at 5 k-points): 22 s on 4 vCPUs (Intel Xeon).", "r²SCAN+SOC single point with band energies, 5 runs (12 atoms, 54 k-points): from 7 s (bands at 12 k-points) to 42 s (bands at 94 k-points) on 16 vCPUs, summing to 1.9 min.", "Gaussian-process model of a hybrid's correction to the bands, 3 runs: 1 to 2 s each on 4 vCPUs (AMD EPYC), summing to 5 s.", "HSE06+SOC single point with band energies, 2 runs (12 atoms, 36 k-points, light settings): 2.9 min (bands at 27 k-points) and 3.3 min (bands at 20 k-points) on 16 vCPUs (Intel Xeon).", "BoltzTraP2, band interpolation and Boltzmann transport (12 atoms, 14 bands, 185 irreducible k-points): 7 s on 4 vCPUs (AMD EPYC).", "BoltzTraP2, band interpolation and search for valleys (12 atoms, 14 bands, 185 irreducible k-points): 3 s on 4 vCPUs (AMD EPYC).", "Together these used 2.3 vCPU-hours."]}}